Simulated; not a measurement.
{"material": "amorphous Ge₃₉Sb₂₈Te₃₃", "family": "selector and phase-change alloys", "design": {"base": "Te", "second": "Ge", "second_percent": 39, "third": "Sb", "third_percent": 28, "fourth": null, "fourth_percent": 0}, "nominal_atomic_percent": {"Ge": 39.0, "Sb": 28.0, "Te": 33.0}, "method": "One cell of this glass, which learned potentials quenched from the melt and DFT then relaxed. One cell's values scatter about the glass's. The melts were cooled under a load, which was chosen to bring six trial glasses near their measured densities. So fast a quench leaves more disorder than a real glass has, and the composition may really crystallise or unmix. The cells were relaxed in r²SCAN+rVV10 at one k-point, without spin, first by VASP and then more tightly by our DFT code, which moved this cell's atoms by up to 0.59 Å. The density, the neighbours, the spectrum and HSE06's levels are our DFT code's, of the cells as it left them. The moduli, the formation energy and any dielectric constant are VASP's, of the cells as VASP had left them. A cell counts as relaxed if no force is over 0.15 eV/Å. A learned potential proposes how the ions follow a strain or a field, and directions in which it slides are pinned. That can leave one cell's modulus a fifth too high. The moduli are Voigt's averages, an upper bound. Neighbours are counted within 0.4 Å of the sum of their covalent radii but not across four-membered rings, and their means are over the atoms. The mean bond length averages each kind of bond's median. The formation energy is from the elements' crystals and molecules, whose runs had their own cutoff and k-meshes, with no correction. The electrons' responses are plain r²SCAN's. The spectrum is our DFT code's, of independent electrons on a 2×2×2 mesh, with the empty bands raised by HSE06's shift. Tauc's line is fitted where α is 100,000 to 400,000 per cm. The index is at 1550 nm, from that spectrum alone. The index leaves out the defects' absorption, below the Tauc gap or under 0.25 eV in r²SCAN. A nearly gapless cell's index can be a fifth from the others'. In plain r²SCAN this cell's gap is 0.28 eV at Γ, but it has none on the spectrum's mesh, so a gap at Γ overstates its band gap.", "check_against_measurements": {"summary": "Against measurements on chalcogenide films and glasses, this method's mean error, and its root-mean-square error in a change, were: density 3% low and 4% (32 cases, and 1 with no value); Young's modulus 14% low and 20% (32 cases); index 7% high and 11% (18 cases); dielectric constant κ 4% high and 24% (8 cases, and 2 with no value); Tauc gap 22% low and 29% (27 cases). Over amorphous materials of all sorts, they were 1% high and 2% for 50 bond lengths, and 1% high and 13% for 53 coordination numbers. Between like materials the Tauc gap did no better than predicting no change. There were too few cases to judge dielectric constant κ. No formation energy or thermal conductivity was compared. The check didn't have our DFT code's relaxation, spectra and levels, so the errors with those are untested.", "properties": {"density": {"bar": "met", "least_change_taken_as_resolved": "10%"}, "Young's modulus": {"bar": "missed, with an error in a change of 20%, against a bar of 13% and 44% for predicting no change", "least_change_taken_as_resolved": "22%"}, "refractive index": {"bar": "missed, with an error in a change of 11%, against a bar of 3.5% and 22% for predicting no change", "least_change_taken_as_resolved": "13%"}, "mean bond length": {"bar": "missed, with an error in a change of 2.7% among films, against a bar of 2% and 22% for predicting no change", "least_change_taken_as_resolved": "4%"}, "mean coordination number": {"bar": "missed, with an error in a change of 13% (15% among films), against a bar of 10% and 69% for predicting no change", "least_change_taken_as_resolved": "17%"}}, "failed": {"Tauc gap, between like materials": "an error in a change of 29%, against a bar of 9% and 24% for predicting no change"}}, "atoms_in_the_cell": {"Ge": 39, "Sb": 28, "Te": 33}, "density_g_per_cm3": 5.736, "youngs_modulus_gpa": null, "mean_coordination": 3.24, "mean_bond_length_angstrom": 2.72, "formation_energy_ev_per_atom": 0.109, "refractive_index": 5.374, "bulk_modulus_gpa": null, "shear_modulus_gpa": null, "hse06_gap_between_levels_at_gamma_ev": 0.405, "failures": ["It gave no response to a field. As VASP had left it, its gap in r²SCAN is under 0.25 eV, which is too narrow for a finite field."], "structure_from_the_learned_potential": {"cubic_cell_side_angstrom": 14.434, "positions_angstrom": {"Ge": [[12.909, 11.244, 8.121], [0.121, 1.552, 14.063], [8.401, 14.214, 9.8], [9.98, 12.623, 10.929], [3.835, 13.153, 2.56], [4.779, 1.675, 9.871], [3.964, 1.14, 2.57], [12.434, 6.347, 12.648], [0.45, 1.839, 11.589], [2.059, 7.566, 5.332], [5.571, 6.847, 11.327], [2.068, 7.508, 2.785], [8.712, 6.264, 13.258], [13.118, 12.596, 13.435], [6.91, 13.014, 8.166], [6.297, 4.201, 1.304], [13.6, 10.396, 4.533], [2.219, 12.794, 0.755], [0.047, 9.411, 13.885], [3.046, 12.752, 4.847], [10.982, 10.757, 9.672], [3.585, 0.3, 6.326], [14.304, 13.772, 0.828], [12.867, 5.922, 3.082], [0.97, 11.432, 7.673], [8.435, 4.424, 11.64], [6.874, 5.25, 9.9], [4.655, 14.069, 8.442], [0.74, 12.124, 5.311], [10.627, 5.146, 8.856], [11.862, 13.964, 11.8], [2.387, 10.388, 0.063], [11.563, 11.704, 4.182], [10.431, 1.312, 12.79], [4.517, 10.439, 10.229], [8.172, 10.259, 5.327], [6.257, 11.72, 13.794], [6.65, 0.884, 11.295], [10.493, 3.42, 10.786]], "Sb": [[2.882, 0.073, 13.228], [10.922, 12.458, 6.684], [0.362, 5.482, 9.43], [2.812, 12.414, 9.459], [0.951, 12.325, 11.948], [4.128, 2.403, 0.205], [11.501, 8.89, 11.612], [6.096, 5.447, 5.153], [1.255, 8.752, 7.627], [8.854, 3.259, 6.135], [2.489, 3.168, 10.253], [12.974, 8.919, 6.664], [11.6, 4.13, 6.521], [6.737, 12.562, 5.437], [13.184, 3.947, 11.359], [14.004, 14.152, 10.143], [8.989, 11.509, 13.226], [12.347, 13.858, 2.797], [6.212, 12.048, 2.089], [9.631, 1.919, 8.735], [1.872, 7.082, 11.45], [8.916, 7.146, 2.754], [9.769, 13.833, 0.314], [2.527, 3.701, 5.105], [10.51, 1.819, 2.651], [5.146, 13.287, 12.01], [1.513, 3.47, 0.895], [9.992, 9.754, 7.27]], "Te": [[4.565, 9.781, 12.893], [4.358, 5.315, 2.921], [5.969, 3.333, 8.287], [9.556, 10.471, 3.045], [12.301, 1.703, 7.996], [0.121, 9.639, 11.063], [1.417, 1.647, 3.079], [3.765, 4.929, 12.252], [14.117, 8.871, 2.532], [4.055, 7.982, 9.354], [9.37, 0.723, 5.048], [8.404, 6.383, 8.094], [7.381, 2.608, 13.148], [7.001, 10.67, 9.343], [8.44, 4.298, 3.115], [12.166, 2.632, 14.318], [12.716, 3.147, 3.726], [11.807, 10.481, 14.262], [7.228, 0.156, 1.333], [6.592, 6.67, 0.278], [1.656, 1.865, 7.257], [10.834, 6.161, 0.369], [0.184, 5.629, 5.319], [5.147, 1.906, 4.852], [3.706, 5.928, 6.713], [0.271, 6.686, 13.994], [6.643, 8.209, 4.347], [3.735, 9.484, 2.113], [4.469, 10.92, 5.999], [8.631, 8.374, 11.747], [12.284, 7.147, 9.248], [13.756, 14.305, 5.234], [10.922, 6.828, 4.792]]}}, "structure_relaxed_by_dft": {"cubic_cell_side_angstrom": 14.464, "positions_angstrom": {"Ge": [[12.976, 11.231, 8.074], [0.073, 1.556, 14.101], [8.355, 14.148, 9.701], [10.202, 12.804, 10.717], [3.904, 13.147, 2.516], [4.891, 1.488, 10.022], [4.023, 1.113, 2.648], [12.546, 6.367, 12.77], [0.656, 1.9, 11.67], [2.23, 7.519, 5.331], [5.544, 7.013, 11.313], [2.313, 7.332, 2.771], [8.847, 6.497, 13.382], [13.023, 12.679, 13.444], [6.824, 12.844, 8.164], [6.24, 4.83, 0.885], [13.586, 10.546, 4.387], [2.202, 12.886, 0.757], [14.378, 9.494, 14.403], [3.042, 12.791, 4.799], [11.077, 10.752, 9.652], [3.592, 0.286, 6.328], [14.296, 13.829, 0.828], [12.877, 5.776, 3.153], [1.0, 11.505, 7.564], [8.437, 4.562, 11.831], [6.915, 5.356, 10.04], [4.662, 14.059, 8.429], [0.706, 12.239, 5.218], [10.609, 5.265, 8.876], [11.886, 14.197, 11.852], [2.247, 10.446, 0.267], [11.442, 11.781, 4.162], [10.332, 1.45, 12.782], [4.137, 10.425, 10.238], [8.165, 10.116, 5.418], [6.374, 10.936, 13.81], [6.738, 0.609, 11.435], [10.462, 3.607, 10.783]], "Sb": [[3.108, 0.11, 13.327], [10.976, 12.492, 6.719], [0.252, 5.339, 9.478], [2.684, 12.595, 9.45], [0.78, 12.283, 12.034], [4.066, 2.432, 0.341], [11.876, 8.901, 11.59], [6.278, 5.273, 5.101], [1.266, 8.807, 7.537], [8.923, 3.189, 6.215], [2.706, 3.082, 10.224], [13.097, 8.934, 6.463], [11.65, 4.106, 6.664], [6.662, 12.373, 5.363], [13.217, 3.916, 11.491], [14.038, 14.309, 10.265], [9.02, 11.859, 12.953], [12.261, 13.903, 2.704], [6.257, 11.965, 2.073], [9.455, 1.988, 8.841], [1.847, 7.119, 11.352], [8.939, 7.161, 2.798], [9.812, 13.978, 0.242], [2.488, 3.678, 5.175], [10.613, 1.872, 2.597], [5.304, 13.014, 12.324], [1.403, 3.412, 1.067], [10.157, 9.705, 7.239]], "Te": [[3.959, 9.603, 12.837], [4.36, 5.289, 2.908], [6.16, 3.27, 8.555], [9.472, 10.368, 3.095], [12.163, 1.618, 8.163], [0.386, 9.817, 10.69], [1.457, 1.513, 3.179], [3.807, 5.094, 12.289], [14.178, 8.809, 2.578], [4.068, 7.965, 9.225], [9.436, 0.754, 4.996], [8.364, 6.454, 8.137], [7.075, 2.724, 13.089], [6.764, 10.814, 9.839], [8.183, 4.346, 2.825], [12.164, 2.69, 14.338], [12.863, 3.115, 3.716], [11.38, 10.659, 14.04], [7.303, 0.057, 1.379], [6.84, 7.456, 0.314], [1.665, 1.84, 7.314], [10.964, 6.352, 0.511], [0.254, 5.648, 5.398], [5.245, 1.841, 4.921], [3.795, 5.788, 6.746], [0.436, 6.812, 13.993], [6.572, 8.111, 4.417], [3.858, 9.398, 2.069], [4.368, 10.847, 5.971], [9.076, 8.339, 11.566], [12.482, 7.123, 9.154], [13.584, 14.297, 5.266], [10.908, 6.662, 4.856]]}}, "structure_as_vasp_had_left_it": {"cubic_cell_side_angstrom": 14.493, "positions_angstrom": {"Ge": [[13.028, 11.257, 8.176], [14.408, 1.551, 14.19], [8.425, 14.162, 9.814], [10.11, 12.636, 10.923], [3.877, 13.288, 2.532], [4.919, 1.589, 9.891], [4.045, 1.241, 2.604], [12.532, 6.248, 12.73], [0.64, 1.755, 11.736], [2.196, 7.593, 5.407], [5.613, 7.078, 11.34], [2.186, 7.494, 2.836], [8.885, 6.44, 13.406], [13.107, 12.664, 13.531], [6.884, 12.959, 8.195], [6.305, 4.66, 1.05], [13.674, 10.478, 4.477], [2.198, 12.978, 0.758], [0.078, 9.386, 13.997], [3.029, 12.836, 4.807], [11.131, 10.721, 9.723], [3.592, 0.317, 6.296], [14.298, 13.841, 0.895], [12.962, 5.894, 3.108], [1.049, 11.501, 7.675], [8.466, 4.546, 11.812], [6.943, 5.406, 10.031], [4.695, 14.127, 8.382], [0.715, 12.232, 5.322], [10.598, 5.291, 8.774], [11.854, 14.059, 11.932], [2.308, 10.529, 0.184], [11.529, 11.723, 4.245], [10.235, 1.254, 12.801], [4.222, 10.48, 10.295], [8.188, 10.139, 5.483], [6.234, 11.529, 13.867], [6.71, 0.771, 11.388], [10.47, 3.667, 10.681]], "Sb": [[2.942, 0.287, 13.353], [11.054, 12.509, 6.78], [0.239, 5.134, 9.39], [2.762, 12.668, 9.525], [0.845, 12.454, 12.045], [3.921, 2.63, 0.288], [11.889, 8.828, 11.604], [6.301, 5.368, 5.139], [1.268, 8.796, 7.667], [8.868, 3.142, 6.172], [2.581, 2.949, 10.068], [13.119, 8.901, 6.566], [11.605, 4.138, 6.533], [6.699, 12.423, 5.452], [13.171, 3.796, 11.439], [13.955, 14.287, 10.26], [9.083, 11.516, 13.206], [12.333, 13.879, 2.817], [6.184, 12.028, 2.128], [9.521, 1.95, 8.83], [1.832, 6.882, 11.246], [8.989, 7.204, 2.774], [9.833, 13.842, 0.282], [2.569, 3.733, 5.131], [10.66, 1.791, 2.561], [5.105, 13.317, 12.209], [1.207, 3.452, 1.138], [10.223, 9.707, 7.287]], "Te": [[4.268, 9.73, 12.927], [4.371, 5.373, 2.961], [6.152, 3.394, 8.454], [9.49, 10.448, 3.148], [12.206, 1.688, 8.096], [0.478, 9.791, 11.118], [1.488, 1.506, 3.231], [3.88, 5.133, 12.209], [14.259, 8.935, 2.506], [4.104, 8.032, 9.262], [9.388, 0.694, 4.982], [8.378, 6.574, 8.146], [7.116, 2.754, 13.165], [6.822, 10.894, 9.808], [8.304, 4.363, 2.985], [12.017, 2.655, 14.31], [12.883, 3.167, 3.629], [11.711, 10.522, 14.191], [7.246, 0.017, 1.231], [6.794, 7.235, 0.266], [1.665, 1.854, 7.349], [11.004, 6.381, 0.507], [0.262, 5.668, 5.375], [5.262, 1.899, 4.94], [3.796, 5.848, 6.771], [0.465, 6.57, 13.872], [6.597, 8.186, 4.389], [3.842, 9.472, 2.054], [4.376, 10.895, 5.984], [9.074, 8.367, 11.652], [12.541, 7.053, 9.164], [13.647, 14.321, 5.359], [10.996, 6.807, 4.804]]}}, "notes_on_the_results": {"why_null": "Values of youngs_modulus_gpa, bulk_modulus_gpa and shear_modulus_gpa that aren't known to be sound are left out."}, "run_times": ["melt and quench on a learned NEP in LAMMPS, and an anneal on PET-MAD-S 1.6, 6 runs (100 atoms): 803 to 1,290 s each on 4 vCPUs (AMD EPYC, Intel Xeon).", "r²SCAN+rVV10 relaxation in our DFT code, 6 runs (100 atoms): 60 to 140 s each on 8 vCPUs (AMD EPYC).", "r²SCAN optical spectrum and HSE06 levels in our DFT code, 6 runs (100 atoms): 111 to 237 s each on 16 vCPUs (AMD EPYC)."]}